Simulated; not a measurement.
{"formula": "Ti2V4Au3C3", "space_group": "C2/c", "property": "Mössbauer parameters", "of": {"nucleus": "197Au"}, "method": {"name": "r²SCAN", "program": "dft", "known_error": "Those of linear gold(I) were 11 to 38% too small, and those of square-planar gold(III) up to 1.9 mm/s off, most of all where the measured one is near zero."}, "notes": ["Spin–orbit coupling is left out, which can move the gradients at and beside Au. In our tests it moved some heavy elements' by next to nothing, and Bi's in Bi₂Se₃ by over half.", "The line was fitted to shifts from −1.47 to +2.45 mm/s, so one outside that range may be further off."], "structure": {"cell": {"a": 8.945, "b": 5.176, "c": 13.634, "beta": 102.56}, "sites": [["Ti", "8f", 0.0509, 0.0812, 0.9091], ["V", "8f", 0.1092, 0.4121, 0.0779], ["V", "8f", 0.2265, 0.4197, 0.4221], ["Au", "4e", 0, 0.5626, 0.25], ["Au", "8f", 0.1777, 0.0953, 0.2508], ["C", "4c", 0.25, 0.25, 0], ["C", "8f", 0.0845, 0.253, 0.5]], "relaxed_in": "r²SCAN", "starting_structure": "a calculated one from the Open Quantum Materials Database"}, "values": {"sites": {"Au1": {"isomer_shift_mm_per_s": null, "quadrupole_splitting_mm_per_s": -2.77, "Vzz_1e21_V_per_m2": -26.0, "asymmetry": 0.2, "Vzz_axis": "at 41° to its shortest bond (to Ti)"}, "Au2": {"isomer_shift_mm_per_s": null, "quadrupole_splitting_mm_per_s": -2.83, "Vzz_1e21_V_per_m2": -26.5, "asymmetry": 0.2, "Vzz_axis": "at 41° to its shortest bond (to Ti)"}}}, "ground_state": {"method": "r²SCAN", "program": "dft", "energy_above_hull_meV_per_atom": 48, "magnetic_order": "none"}, "notes_on_the_results": {"notes": ["The parameters are for atoms at rest. Velocities are for the γ ray of 77.3 keV. The splitting has the sign of eQVzz, for the ground level's tabulated quadrupole moment Q of +547 mb (Stone, IAEA, INDC(NDS)-0833, 2021). A site's number counts its element's sites in the structure's order.", "At Au1 the isomer shift comes out as +3.26 mm/s.", "At Au2 the isomer shift comes out as +3.36 mm/s.", "By Löwdin's projections in the DFT code, Au1's d orbitals hold 9.61 electrons, and dxy + dx²−y² − (dxz + dyz)/2 − dz² is +0.07, with z along the axis of Vzz; Au2's d orbitals hold 9.60 electrons, and dxy + dx²−y² − (dxz + dyz)/2 − dz² is +0.07, with z along the axis of Vzz. These counts move charge from anions to cations, so they compare only between sites with like neighbours, and to about 0.03 electron. A positive imbalance makes Vzz more positive, but uneven p orbitals, which aren't counted, often outweigh it.", "The isomer shift is against a source in Pt, from the density at the nucleus by a straight line that is fitted to the measured shifts of 12 sites. It misses those by nearly a fifth of their range, so the shift isn't given as a value."]}, "run_times": {"this_property": ["r²SCAN single point with electric field gradients (24 atoms, 576 k-points): 56 s on 16 vCPUs (Intel Xeon).", "r²SCAN single point with electric field gradients on a coarser k-mesh as a check (24 atoms, 300 k-points): 2.6 min on 4 vCPUs (Intel Xeon).", "r²SCAN single point (24 atoms, 300 k-points): 39 s on 16 vCPUs (Intel Xeon).", "Together these used 36 vCPU-minutes."]}}